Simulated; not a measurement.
{"formula": "Ba2ScSnO6", "space_group": "Fm-3m", "property": "optical response and colour of a metal", "method": {"name": "r²SCAN", "program": "dft", "known_error": "In our tests on 21 metals, its reflectance near 633 nm missed the measured one by 4 percentage points in the median, but by 19 to 28 in copper, TiN and AuAl₂, and in an earlier test by 38 in VN."}, "notes": ["The spectrum is that of independent particles, without local fields or spin–orbit coupling. The free electrons' damping isn't calculated, but taken as 0.1 eV. The transitions between bands are smeared by 0.1 eV, and their lifetimes, which would smooth peaks and dips, are left out.", "A reflectance is a flat surface's at normal incidence, and the colour is that of its mirror reflection in daylight. They and ε are means over polarisations. The film is free-standing and has that mean ε, and the sunlight is AM1.5G. The sphere is far smaller than the wavelength, and a value for a range is a mean over photon energy. The dip is the lowest clear local minimum from 390 to 750 nm, and its place is only rough.", "These are the figures of the magnetic order that is given, and can change much with that order. The plasma energy and colour can be far off if the moments are false.", "The lowest plasmon is taken as the first energy at which ε₁ rises through zero with an ε₂ under 2, or under 5 if that zero is sharp. The strongest peak of energy loss can lie far higher.", "The remaining notes are on the crystal's structure and ground state.", "r²SCAN can give a metal moments that are too large, or that the real one lacks, and can choose the wrong order."], "caution": "The crystal's structure or ground state is in some doubt; see the notes after the results.", "structure": {"cell": {"a": 8.316}, "sites": [["Ba", "8c", 0.25, 0.25, 0.25], ["Sc", "4a", 0, 0, 0], ["Sn", "4b", 0.5, 0.5, 0.5], ["O", "24e", 0.2522, 0, 0]], "relaxed_in": "r²SCAN", "starting_structure": "a calculated one from the Alexandria database"}, "values": {"unscreened_plasma_energy_of_free_electrons_eV": 1.71, "lowest_plasmon_eV": 1.11, "interband_onset_eV": null, "width_of_clear_window_above_plasmon_eV": 4.69, "reflectance_percent": {"450 nm": 9, "550 nm": 6, "633 nm": 3, "650 nm": 3}, "permittivity_at_633_nm": {"ε1": 2.1, "ε2": 0.17}, "dip_in_reflectance": {"wavelength_nm": 670, "reflectance_percent": 3}, "interband_ε2": {"0.5 eV": 4.2, "0.75 eV": 0.77, "1 eV": 0.48, "1.25 eV": 0.76, "1.5 eV": 0.83, "2 eV": 0.08, "3 eV": 0.02, "5 eV": 0.0}, "colour_CIELAB": {"L*": 29, "a*": -4, "b*": -10, "C*": 11}, "sunlight_absorbed_by_an_opaque_piece_percent": 82, "daylight_through_a_10_nm_film_percent": 98, "absorption_of_a_small_sphere_in_water_um2_per_um3": {"400 to 700 nm": 0.66, "700 to 1350 nm": 7.4}, "mean_interband_ε2_from_800_to_2500_nm": 0.99}, "ground_state": {"method": "r²SCAN", "program": "dft", "energy_above_hull_meV_per_atom": 24, "magnetic_order": "ferromagnetic"}, "notes_on_the_results": {"notes": ["With the transitions between bands, the lowest plasmon lies at 1.11 eV, where the mean ε₁ rises through zero and ε₂, with the free electrons' part, is 0.86.", "Up to 8 eV, the mean ε₂ of the transitions between bands has local peaks of 0.90 at 1.6 eV, 0.30 at 3.4 eV and 6.2 at 6.4 eV. It is already over 1 at 0.3 eV, the lowest energy that is looked at, so no onset is given. But it falls under 1 higher up. Counting only energies below 5 eV, it stays there longest from 0.71 eV, and that stretch ends at 5.80 eV. It stays under 1 from the plasmon up to 5.80 eV, which is a clear window of 4.69 eV.", "Between 0.5 and 5 eV, a small sphere of it in water absorbs with its most prominent peak at 0.85 eV, where its cross-section for each volume is 94 μm² per μm³ and ε is −3.4 + 0.94i. The sphere's plasmon needs ε₁ near −3.5 and a small ε₂.", "The remaining notes are on the crystal's structure and ground state.", "The crystal's carriers and moments are those of holes in its anions' p bands. A functional without exact exchange spreads such holes too far, and so can a hybrid on the same symmetric structure. A real crystal would probably trap them, on single anions or in bonds between two, and not be a magnetic metal."]}, "run_times": {"this_property": ["r²SCAN single point with independent-particle optics (10 atoms, 9×9×9 k-mesh, 101 bands, k·p interpolation between the k-points, spin-polarised): 56 s on 4 vCPUs (AMD EPYC)."]}}